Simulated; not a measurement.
{"formula": "CuSeO3", "space_group": "C2/m", "property": "effective masses", "method": {"name": "r²SCAN+rVV10 without spin–orbit coupling or phonons, as the bare bands' conductivity masses, averaged over each edge's carriers at 300 K", "program": "The DFT code and BoltzTraP2 26.3.1"}, "notes": ["The layers lie in the ab plane.", "A carrier's mass is the harmonic mean over directions.", "The distance to the next band is the least at one k-point, among the states within 0.1 eV of the edge.", "The moments are held in their order, which a real crystal may have lost at 300 K. Another order, even of nearly the same energy, can halve or double a heavy mass.", "Coordinates of k are in the reciprocal axes of the conventional cell.", "The remaining notes are on the crystal's structure and ground state.", "r²SCAN binds monovalent Cu in oxides too weakly against divalent Cu and the metal, by about 0.1 eV for each Cu atom in our test against measurement. So it makes Cu₂O unstable against CuO and Cu, though the real one is stable.", "Without a U, the gap in r²SCAN+rVV10 of a compound with moments on an open d shell can be several times too narrow.", "r²SCAN+rVV10 can choose the wrong magnetic order, or give one to a crystal that really has none."], "caution": "Some of these results are doubtful; see the notes after them.", "values": {"electron_mass_mₑ": 4.1, "electron_masses_by_direction_mₑ": {"at 19° from c": 2.1, "along b": 6.1, "at 19° from the normal to the bc plane": 11}, "electron_mass_within_layers_mₑ": 4.3, "electron_density_of_states_mass_mₑ": 7.2, "effective_density_of_conduction_states_at_300_K_per_cm3": 4.8e+20, "conduction_bottom_at": "near k = (0.45, 0.26, 0.02)", "distance_to_the_next_conduction_band_of_its_spin_eV": 2.3, "hole_mass_mₑ": 2.6, "hole_masses_by_direction_mₑ": {"along b": 1.8, "at 11° from [10−1]": 2.1, "at 6° from [101]": 9.6}, "hole_mass_within_layers_mₑ": 2.0, "hole_density_of_states_mass_mₑ": 3.3, "effective_density_of_valence_states_at_300_K_per_cm3": 1.5e+20, "valence_top_at": "zone-boundary point k = (0.5, 0.5, 0)", "distance_to_the_next_valence_band_of_its_spin_eV": 0.85}, "structure": {"cell": {"a": 6.433, "b": 7.054, "c": 6.929, "beta": 119.01}, "sites": [["Cu", "4e", 0.25, 0.25, 0], ["Se", "4i", 0.1574, 0, 0.3451], ["O", "4i", 0.136, 0, 0.8792], ["O", "8j", 0.2626, 0.1928, 0.2753]], "relaxed_in": "r²SCAN+rVV10", "starting_structure": "a calculated one from the Alexandria database"}, "ground_state": {"method": "r²SCAN+rVV10", "program": "dft", "energy_above_hull_meV_per_atom": 20, "magnetic_order": "antiferromagnetic"}, "notes_on_the_results": {"notes": ["HSE06 puts the conduction bottom at zone-boundary point k = (0, 1, 0), so the electrons' masses may differ from these.", "The gap of these bands, 1.28 eV, is well under HSE06's, 3.27, but HSE06 can overstate the gaps of such compounds, so either may be the nearer.", "The remaining notes are on the crystal's structure and ground state.", "The crystal lies 20 meV per atom above another structure of this formula, one from the Materials Project in space group Pbca."], "on_the_method": {"known_error": "We have no test on magnets or on bands as narrow as its electrons', whose masses depend strongly on the functional, and whose real carriers often hop as small polarons."}}, "run_times": {"this_property": ["r²SCAN+rVV10 single point with band energies, 6 runs (10 atoms, 288 k-points, spin-polarised): from 14 s (bands at 1 k-point) to 24 s (bands at 292 k-points) on 16 vCPUs (AMD EPYC), summing to 2.0 min.", "BoltzTraP2, band interpolation and Boltzmann transport (10 atoms, 4 bands, 703 irreducible k-points): 16 s on 4 vCPUs (AMD EPYC).", "Together these used 33 vCPU-minutes."]}}